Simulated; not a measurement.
{"formula": "MgWO4", "space_group": "P2/c", "property": "the gap's shift by zero-point motion and by warming, and its slope", "method": {"name": "the gap with temperature, starting from the crystal as relaxed in r²SCAN", "program": "VASP 6.6.1; our DFT code; the learned potential PET-OMAD; the learned potential PET-MAD; the learned potential PET-OMat", "settings": {"functional": "r2SCAN"}, "run_in": "r²SCAN", "in_general": "Second-order perturbation theory (Allen, Heine and Cardona, non-adiabatic) shifts the ground state's band edges by PBEsol's or r²SCAN's harmonic phonons, corrected for long polar waves. Thermal expansion comes from a learned potential, which relaxes the crystal itself, and its effect from the ground state's method. Anharmonicity, spin–orbit coupling and excitons are omitted. PBE's zero-point shifts mostly lie within 25% of measured ones (Miglio and others, 2020), and slopes are usually too gentle. A run that names no functional takes r²SCAN where the tool allows that for the crystal, and otherwise PBEsol. In our tests on 15 crystals, r²SCAN's zero-point shifts were 40% over measured ones at the median. PBEsol's shifts are ABINIT's or Quantum ESPRESSO 7.5's, with our own pseudopotentials. r²SCAN's are VASP's, from displaced supercells. Our scripts join the sums and work out α, the expansion, supercells' force constants and, outside ABINIT, the longest waves.", "caveats": ["Its expansion is a learned potential's. Such potentials' expansions are typically 10 to 20% off measurement, and they often err on which axis expands more."]}, "caution": "Some of these results are doubtful; see the notes after them.", "values": {"zero-point_shift_of_the_gap_with_r²SCAN's_phonons_in_meV": null, "shift_of_the_gap_at_300_K_from_the_static_crystal's_with_r²SCAN's_phonons_in_meV": null, "change_of_the_gap_with_temperature_near_300_K_with_r²SCAN's_phonons_in_meV/K": null, "change_of_the_gap_with_temperature_near_300_K_at_a_fixed_lattice_with_r²SCAN's_phonons_in_meV/K": -0.678, "zero-point_shift_of_the_gap_at_a_fixed_lattice_with_r²SCAN's_phonons_in_meV": -642, "shift_of_the_gap_at_300_K_at_a_fixed_lattice_with_r²SCAN's_phonons_in_meV": -741, "band_gap_at_300_K_with_r²SCAN's_phonons_in_eV": null, "Fröhlich_coupling_α_of_the_more_strongly_coupled_carrier_with_r²SCAN's_phonons": 4.7}, "structure": {"cell": {"a": 4.685, "b": 5.687, "c": 4.923, "beta": 90.5}, "sites": [["Mg", "2e", 0, 0.1712, 0.25], ["W", "2f", 0.5, 0.6827, 0.25], ["O", "4g", 0.243, 0.1229, 0.5995], ["O", "4g", 0.284, 0.3925, 0.0634]], "relaxed_in": "r²SCAN", "starting_structure": "a measured one from the Crystallography Open Database"}, "notes_on_the_results": {"notes": ["The gap with temperature, by the non-adiabatic theory of Allen, Heine and Cardona in VASP, with r²SCAN's electrons and harmonic phonons in the ground state's own cell. Relaxed again in this calculation, the atoms move by up to 0.01 Å. Between the ground state's band edges this calculation has a gap of 3.74 eV.", "At a fixed lattice, zero-point motion moves the valence edge (at the zone-boundary point k = (0.5, 0, 0)) by +359 meV and the conduction edge (at the zone-boundary point k = (0, 0.5, 0)) by −283, and so the gap by −642. At 300 K these are +432, −310 and −741 meV.", "For comparison, the long-range field of polar phonons alone would bind a hole by 376 meV (α = 4.7, with ⟨√m⟩² = 4.6 electron masses), and an electron by 293 meV (α = 3.7, with ⟨√m⟩² = 2.8 electron masses). That is Fröhlich's αħω, with ε∞ = 4.1, ε₀ = 13.0 and a mean polar phonon of 80 meV. The Born charges and ε∞ are by perturbation theory in our DFT code, with r²SCAN.", "The phonons' mean energy is 51 meV. The atoms' root mean square displacements along one axis at 0 and 300 K are, in pm: O 5.3 and 7.4; Mg 5.0 and 7.4; W 2.7 and 5.6.", "The thermal expansion is by the quasi-harmonic approximation to first order, in the learned potential PET-OMAD, on a structure that the potential relaxed and DFT didn't. Put on the ground state's own cell, it changes the volume by +0.79% at 0 K and +1.14% at 300 K, by which temperature it has changed a by +0.19%, b by +0.45% and c by +0.58%. In r²SCAN that moves the gap by −9 and −38 meV, with a slope of −0.112 meV/K near 300 K. Such potentials' expansions are typically 10 to 20% off measurement, and they often err on which axis expands more. A check by a second learned potential gave no usable result.", "At a fixed lattice, the gap changes by −0.678 meV/K near 300 K. With the expansion's −9 and −38 meV, its shifts at 0 and 300 K would be −652 and −780 meV, with a slope of −0.789 meV/K, but those totals count as no value.", "The phonons were calculated in one supercell, of 96 atoms and with one wave vector for its electrons, and interpolated to a mesh of 16×16×16, with a correction for longer polar waves. Halving that mesh moves the shifts at 0 and 300 K by 2 and 0 meV, and the slope by 0.01 meV/K. The sum's broadening, of 20 meV, makes the polar phonons' part of the slope a tenth or two too steep. Spin–orbit coupling is left out, which with W can change an edge and its shift.", "In a first supercell, of 48 atoms, a phonon branch came out imaginary or nearly so between the calculated wave vectors, so the run was repeated in one of 96 atoms, whose result this is. The first supercell's shifts at a fixed lattice, at 0 and 300 K, were −627 and −734 meV, with a slope of −0.689 meV/K."]}, "run_times": {"this_calculation": ["Our DFT code, r²SCAN single point, 5 runs (12 atoms): from 11 s (300 k-points) to 15 s (72 k-points) on 4 vCPUs (Intel Xeon), summing to 62 s.", "Our DFT code, r²SCAN DFPT permittivity and Born charges with their ground state (12 atoms, 72 k-points, 288-point k-mesh for the field's response in a reduced basis): 76 s on 16 vCPUs (Intel Xeon).", "The learned potential PET-OMAD, relaxation, and quasi-harmonic phonons in supercells (12-atom unit cell): 2.9 min on 4 vCPUs (AMD EPYC).", "Our DFT code, r²SCAN single point with band energies, 7 runs (12 atoms, 72 k-points): from 8 s (bands at 10 k-points) to 12 s (bands at 27 k-points) on 4 vCPUs (Intel Xeon), summing to 69 s.", "The learned potential PET-MAD, relaxation, and quasi-harmonic phonons in supercells (12-atom unit cell): 5.7 min on 4 vCPUs (AMD EPYC).", "The learned potential PET-OMat, relaxation, and quasi-harmonic phonons in supercells (12-atom unit cell): 5.0 min on 4 vCPUs (AMD EPYC)."]}}